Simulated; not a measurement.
{"film": "amorphous In–Sn oxide (In:Sn = 1:1)", "defect": "one H in an oxygen vacancy", "series": "Single H atoms in oxygen vacancies in amorphous In–Sn oxide (In:Sn = 1:1), from site to site", "method": "Plane-wave PAW DFT in our DFT code, at the one k-point (¼, ¼, ¼) and at the film's own fixed lattice. r²SCAN found the structures, with the middle of a smooth cutoff at 330 eV in the searches and then at 540 eV. HSE06, DD-PBE0 and HISS are single points at those structures, at 510 eV. DD-PBE0 has 1/ε∞ = 0.252 of exact exchange, by the film's calculated ε∞, and HISS is a double range-separated hybrid. An even number of electrons was relaxed without spin, and then tested for a lower magnetic state in r²SCAN, but in the hybrids only at saddles with a narrow gap. \"HSE06, relaxed\" is no single point, but has each structure converged again in HSE06. At each charge DFT relaxed starting structures about the site, and for a full shell that stayed there a learned potential proposed more. The lowest form at the site was taken, which needn't be the lowest in the cell. Where hops were searched, it then settled, step by step, into any lower minimum that it reaches with its electrons kept, either over less than 0.2 eV or, if that minimum is no hop away, by a way no higher than its lowest hop. Values are for the settled form unless they say otherwise. Only forms with the H on metal were searched, and a hydroxyl beside trapped electrons may lie lower, as one did by 1.1 eV in r²SCAN in a cell of amorphous SnO₂. Further electrons count as the defect's if a metal within 4.2 Å of the H has a good share of them, so their trap may be a new bond beside it. Some starts at −1 moved metals, an O or the H by 1 to 3 Å to make room for one, and how fast such a form arises is unknown. The learned potential followed up only the first round of those starts, and only where that gave a new or lower form. A formation energy has the Fermi level at the conduction edge, counts O from ½O₂ and H from ½H₂ at rest, and has Kumagai and Oba's correction for a charge's images. A level (q/q′) is the Fermi level at which those charges tie. Levels are counted from the same method's conduction edge in the perfect cell, with its atoms at rest, so a negative one is in the gap and a positive one in the band. That edge is at Γ, from a 2×2×2 mesh. Electrons that spread over more than a quarter of the atoms are the band's, and give no value. Atoms' shares and charges, lengths and harmonic wavenumbers are r²SCAN's. A free energy adds the ideal gas and three modes for each atom that comes or goes, and no other change in the film's vibrations or edges. To see whether the glass itself had relaxed, each full shell's form was undone, with any missing O put back in the best of up to 25 holes. A form one hop away wasn't, and may include such a gain. It's the end of one of the lowest few hops, and others may end lower. A metal counts as bonded to O and to H within 2.65 and 2.45 Å for In and 2.6 and 2.35 Å for Sn. A bond to O is broken or made if it passes that by 0.15 Å on both sides. Coordinates are in Å from the O, the vacant site, the H or the middle of two H.", "film's_making": "The film is modelled by 6 cubic and periodic cells of 154 atoms, with no surface and no hydrogen of their own. They're fully oxidised (In at +3, Sn at +4), so no cation dopes them, and they have no carriers. A learned potential cooled each from a melt, at 30 K/ps from 1,900 to 700 K, at no pressure. Its cations began mixed at random, and cells so small can't show whether they would separate. 1 more of this film's cells was dropped for beginning to crystallise. r²SCAN relaxed the cells to zero pressure, though a cube keeps a shear stress, mostly of 1 to 2 GPa, and aged them: it put a vacancy (neutral, and +2) or a proton at each O, or a hydride beside each metal atom, relaxed, undid that and relaxed again, and kept forms that were over 0.04 eV lower with no O–O or metal–metal bond. A wider search can still find lower ones. A sputtered or ALD film isn't made so, and its structure may differ.", "known_errors": "A random sample of defects was repeated, across some tens of amorphous oxides of In or Sn with various other cations. At the same structures, 34 r²SCAN levels differed in VASP by 0.03 eV, and 70 formation energies by 0.05 (root mean squares; 2 and 4% of the gap). From each method's conduction edge, 136 levels lay on average 0.53 eV higher in r²SCAN than in the RPA with G₀W₀'s edge, and 0.38 higher in HSE06 (20 and 14% of G₀W₀'s gap). DD-PBE0's and HISS's differed from the RPA's by 2 and 4% of it (root mean squares), though their gaps are 19 and 23% wider. None of those was a one-electron level, or that of a hydroxyl's own search. The following tests are of the same methods in amorphous In–Ga–Zn oxides, and not in this film. At 34 sites r²SCAN's search was repeated with twice the effort and another seed. Of their 60 forms, 49 kept their energy within 0.05 eV. Seven came out lower, by up to 0.4 eV (about 30% of r²SCAN's gap), and four higher, by up to 0.75. Forms in five compositions were relaxed again in cells eight times as large, in r²SCAN at the lower cutoff and with no new search. Some bare vacancies then gave their electrons to the band, and fell by 0.4 to 1.5 eV (30% of r²SCAN's gap or more), so the small cell can hold forms that a film wouldn't. They were all three neutral ones whose filled level lay within 0.3 eV of the conduction edge, three of 13 from there to 0.7, and seven of nine at +1 within 0.6, but none of 13 deeper forms. With electrons kept at the defect, 39 levels moved by 0.05 eV (root mean square; 4% of that gap), and 81 formation energies by 0.06, but 20 others, in which more than five atoms move over 0.5 Å, by 0.18 (15%). Those tests were made before starts that rearrange the film were added at −1. With about twice the starts, that form's energy then stayed within 0.05 eV at 11 of 16 sites, fell at two, by up to 0.7 eV (about half of r²SCAN's gap), and rose at three, by up to 0.5. In cells eight times as large, 20 forms with two electrons trapped beside one H were relaxed again too. Five of the nine whose filled level lay over r²SCAN's conduction edge or within 0.3 eV of it gave them to the band, but none of 11 deeper ones. With their electrons kept, their levels moved by 0.05 eV (root mean square; 3% of r²SCAN's gap).", "lab_check": "Nothing that this method gives for defects in this film has been checked against measurements. Against six measured amorphous oxides with Sn or Mg, HSE06's gaps were on average 31% too narrow, and HISS's and DD-PBE0's 12 and 15% off (root mean squares). What follows is of the same method in oxides of In, Ga and Zn alone. We found no measured thermodynamic level or formation energy of this defect in an amorphous film, so those and their trends with composition are unchecked. In crystalline ZnO, r²SCAN makes H on an O site a shallow donor, as is observed. Five of hydrogen's harmonic wavenumbers in crystalline ZnO and In₂O₃ were 5.3% from measured ones in r²SCAN (root mean square, with the stretches' anharmonicity taken out), which just misses our bar of 5%. This defect's two were 8% low and 5% high. HSE06's gap of amorphous InGaZnO₄ is 21% under measured ones, and DD-PBE0's and HISS's are 8 to 9% over.", "cell": {"atoms": "In28 Sn28 O98", "side_Å": 12.64, "film's_density_g/cm³": 6.7}, "site": "cell 6, site 95 (In2Sn), an O that was chosen at random, apart from its cell's others", "that_O_in_the_perfect_film": {"its_metals_(and_how_many_O_each_has)": "Sn at 2.00 Å (6 O), In at 2.07 Å (5 O), In at 2.09 Å (6 O)", "Bader_charge_e": -1.27, "electron's_potential_energy_over_the_mean_at_O_eV": -0.23, "atoms_within_3.5_Å_xyz": "O 0.00 0.00 0.00; Sn -0.62 1.23 -1.45; In 0.06 0.09 2.06; In 0.15 -1.69 -1.22; O 2.44 -1.02 -0.23; O -1.46 -0.57 -2.21; O -2.05 0.33 2.09; O 1.13 0.77 -2.70; O -2.47 1.61 -0.76; O 0.60 2.86 -1.10; O 0.36 2.15 2.29; O -0.66 -3.30 -0.26; O 2.37 0.29 2.52"}, "cell's_gap_eV": {"r²SCAN": 1.22, "HSE06": 2.18, "DD-PBE0": 2.89, "HISS": 3.13, "HSE06, relaxed": 2.3}, "calculated_static_permittivity_in_the_correction": 15.3, "charges": [{"charge": "+1", "starting_structures": "28", "hydrogen_is": "H on metal", "hydrogen": [{"nearest_O_Å": 2.582, "its_metals": "Sn at 1.90 Å (5 O), In at 2.05 Å (4 O)", "Bader_charge_e": -0.45}], "from_the_chosen_site_Å": 0.26, "film's_change": {"furthest_move": "O by 0.25 Å"}, "atoms_within_3.5_Å_xyz": "H 0.00 0.00 0.00; Sn -0.60 0.99 -1.51; In 0.09 -0.13 2.05; In 0.25 -1.99 -1.43; O 2.22 -1.24 -0.43; O -1.37 -0.84 -2.14; O -2.02 0.02 1.95; O -2.45 1.35 -0.82; O 0.60 2.61 -1.17; O 0.35 1.93 2.21; O 1.13 0.51 -2.76; O 2.32 0.09 2.29", "H's_wavenumbers_cm⁻¹": [1264, 803, 696], "formation_energy_eV": {"r²SCAN": 3.24, "HSE06": 3.24, "DD-PBE0": 3.56, "HISS": 3.92, "HSE06, relaxed": 3.26}, "of_which_the_images'_correction_in_r²SCAN_eV": 0.08, "a_lower_form_one_hop_away": {"hop": "from H on metal to a hydroxyl", "barrier_in_r²SCAN_eV": 0.51, "formation_energy_eV": {"r²SCAN": 2.64, "HSE06": 2.6, "DD-PBE0": 2.95, "HISS": 3.5, "HSE06, relaxed": 2.65}}, "to_add_for_a_free_energy_eV": {"for its O, against 0.2 bar of O₂": {"100 °C": -0.39}, "for its H, against 0.05 bar of H₂": {"100 °C": 0.29}, "note": "Those two gases can't be in equilibrium together. In H₂, water sets a far lower potential for O, which wasn't calculated."}}, {"charge": "0", "starting_structures": "11, of which 9 gave electrons to the conduction band", "hydrogen_is": "H on metal", "hydrogen": [{"nearest_O_Å": 2.546, "its_metals": "Sn at 1.85 Å (5 O), In at 2.01 Å (4 O), In at 2.42 Å (5 O)", "Bader_charge_e": -0.47}], "trapped_electrons": {"of_the_highest_filled_level": "Sn with 4 O has 34% (and gains 0.60 e)"}, "from_the_chosen_site_Å": 0.32, "film's_change": {"furthest_move": "Sn by 2.24 Å", "move_over_0.5_Å": "1 Sn, 4 O and 1 In", "bonds_broken": "2 In–O and 6 Sn–O", "bonds_made": "2 In–O and 3 Sn–O"}, "trapped_electrons'_Kohn–Sham_level_eV": {"r²SCAN": -0.17, "HSE06": -0.73, "DD-PBE0": -1.42, "HISS": -1.41, "HSE06, relaxed": -0.78}, "formation_energy_eV": {"r²SCAN": 6.46, "HSE06": 6.33, "DD-PBE0": 6.36, "HISS": 6.84, "HSE06, relaxed": 6.37}}, {"charge": "−1", "starting_structures": "78, of which 38 gave electrons to the conduction band, 1 went to another place or bonding and 5 trapped their charge elsewhere in the film", "hydrogen_is": "H on metal", "hydrogen": [{"nearest_O_Å": 2.589, "its_metals": "Sn at 1.81 Å (5 O), In at 2.29 Å (4 O)", "Bader_charge_e": -0.43}], "trapped_electrons": {"of_the_highest_filled_level": "Sn with 4 O has 28% (and gains 0.87 e)"}, "from_the_chosen_site_Å": 0.32, "film's_change": {"furthest_move": "O by 0.65 Å", "move_over_0.5_Å": "2 O", "bonds_broken": "1 Sn–O"}, "atoms_within_3.5_Å_xyz": "H 0.00 0.00 0.00; Sn -0.55 0.88 -1.48; In 0.02 -0.13 2.29; O 2.12 -1.34 -0.64; In 0.27 -2.11 -1.52; O -1.37 -0.93 -2.18; O -2.03 -0.07 1.91; O 0.63 2.55 -1.18; O -2.43 1.29 -0.85; O 0.32 1.93 2.12; O 1.12 0.46 -2.82", "H's_wavenumbers_cm⁻¹": [1419, 740, 702], "trapped_electrons'_Kohn–Sham_level_eV": {"r²SCAN": 0.17, "HSE06": -0.31, "DD-PBE0": -0.97, "HISS": -0.77, "HSE06, relaxed": -0.54}, "formation_energy_eV": {"r²SCAN": 4.55, "HSE06": 4.14, "DD-PBE0": 3.84, "HISS": 4.07, "HSE06, relaxed": 4.07}, "of_which_the_images'_correction_in_r²SCAN_eV": 0.07, "to_add_for_a_free_energy_eV": {"for its O, against 0.2 bar of O₂": {"100 °C": -0.39}, "for its H, against 0.05 bar of H₂": {"100 °C": 0.29}, "note": "Those two gases can't be in equilibrium together. In H₂, water sets a far lower potential for O, which wasn't calculated."}}], "level_(+1/−1)_from_the_conduction_edge_eV": {"r²SCAN": 0.65, "HSE06": 0.45, "DD-PBE0": 0.14, "HISS": 0.07, "HSE06, relaxed": 0.4}, "that_level_with_the_lower_forms_one_hop_away_eV": {"r²SCAN": 0.96, "HSE06": 0.77, "DD-PBE0": 0.45, "HISS": 0.28, "HSE06, relaxed": 0.71}, "stable_charge_at_the_conduction_edge,_before_any_hop": {"r²SCAN": "+1", "HSE06": "+1", "DD-PBE0": "+1", "HISS": "+1", "HSE06, relaxed": "+1"}, "those_methods_agree_on_it": true, "formation_energy_of_this_site's_vacancy_with_no_H,_before_any_settling_elsewhere,_by_charge_eV": {"+2": {"r²SCAN": 4.03, "HSE06": 4.12, "DD-PBE0": 4.77, "HISS": 5.32, "HSE06, relaxed": 4.14}, "0": {"r²SCAN": 3.55, "HSE06": 3.41, "DD-PBE0": 3.44, "HISS": 3.93, "HSE06, relaxed": 3.41}}, "energy_of_filling_it_from_H₂,_for_each_H,_with_electrons_at_the_conduction_edge_eV": {"from charge 0 to +1": {"r²SCAN": -0.31, "HSE06": -0.18, "DD-PBE0": 0.13, "HISS": -0.01, "HSE06, relaxed": -0.15}, "from charge +2 to +1": {"r²SCAN": -0.79, "HSE06": -0.88, "DD-PBE0": -1.21, "HISS": -1.39, "HSE06, relaxed": -0.88}}, "repeats": [{"method": "r²SCAN in VASP 6.6.1, with its usual PAW potentials (In_d, Sn_d, O and H), at 600 eV and at the same k-point and structures. Where a filled level lies within 0.5 eV of the conduction edge, the lower of a singlet and a triplet is taken. A charged cell's PBEsol start warns of BRMIX, as it begins from neutral atoms. The gases, the alignment, the gap and the edge are VASP's own, the last two from a run at Γ alone.", "cell's_gap_eV": 1.19, "formation_energy_by_charge_eV": {"+1": 3.33, "−1": 4.63}, "level_(+1/−1)_from_the_conduction_edge_eV": 0.65}], "notes": ["At charge 0, in r²SCAN, the highest filled level lies over the conduction edge or within 0.6 eV of it, so in a larger cell the band may take its electrons.", "At charge 0, the form given is a separate and much higher structure, and not the lowest charge's form with one electron fewer, so no level is taken from it.", "At charge −1, in r²SCAN, the highest filled level lies over the conduction edge or within 0.3 eV of it, so in a larger cell the band may take its electrons."], "note_on_the_runs": "A run of rough relaxations has up to four, with the time of all and the steps of the longest.", "run_times": ["rough r²SCAN relaxations of a search, in our DFT code, 43 runs (154 atoms): 73 to 1,744 s each on 4 vCPUs (AMD EPYC, AMD EPYC 9755, Intel Xeon).", "relaxations with a learned potential, and not DFT, 2 runs (154 atoms): 6 to 7 s each on one shared H100.", "r²SCAN relaxation and single point, in our DFT code, 4 runs (154 atoms): 223 to 1,264 s each on 8 vCPUs (AMD EPYC, AMD EPYC 9755, Intel Xeon).", "single points in HSE06, DD-PBE0, HISS, with the search for lower states, in our DFT code, 3 runs (154 atoms): 736 to 6,406 s each on 16 vCPUs (AMD EPYC, Intel Xeon).", "HSE06 relaxation and single point, in our DFT code, 2 runs (154 atoms): 536 to 5,366 s each on 16 vCPUs (AMD EPYC, Intel Xeon).", "r²SCAN force constants by finite differences, in our DFT code, 3 runs (154 atoms): 222 to 272 s each on 8 vCPUs (Intel Xeon).", "HSE06 relaxation and single point, in our DFT code, 2 runs (154 atoms): 22 to 24 s each on one H100.", "the molecule O₂ in each method, in our DFT code (2 atoms): 72 s on one H200.", "the molecule H₂ in each method, in our DFT code (2 atoms): 55 s on one H200.", "single points in HSE06, DD-PBE0, HISS, with the search for lower states, in our DFT code (154 atoms): 37 s on one H100.", "single points in r²SCAN, HSE06, DD-PBE0, HISS, with the search for lower states, in our DFT code (154 atoms): 118 s on one H100.", "single points in HSE06, with the search for lower states, in our DFT code (154 atoms): 39 s on one H100."]}